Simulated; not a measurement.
{"step": "Mo(cyclo[CCHCHCHCHCH])* → Mo* + cyclo[CCHCHCHCHCH]*", "face": "hexagonal MoSi₂(10-11)", "about": "Part of a network of reactions for the thermal atomic layer deposition of MoSi2 on itself. The slab was cut from the crystal at rev-vdW-DF2's lattice (a = 4.612, c = 6.600 Å), and is 6.8 Å thick, with its lowest 45% of atoms held and Si outermost. In rev-vdW-DF2 it had the lowest surface energy, by only 0.7%, of 24 endings of 6 low-index faces that aren't polar, each in its smallest cell, at chemical potentials midway between those of the film's equilibria with its two neighbouring solids. In rev-vdW-DF2's tests of this slab with Cl, CO and an adatom, a finer k-mesh than the energies' moved an energy of adsorption by up to 0.02 eV (1.5%), a wider cell (where the site was the same) by 0.02 eV (1.3%), and more held layers by 0.03 eV (2.0%), where the percentages are of those energies' mean size. The solid MoSi2 of a cycle's reactions is the usual form, against which this one's static energy is +0.028 eV an atom in rev-vdW-DF2. The film is taken to be this form of the crystal, though it may grow in another, or be amorphous.", "method": "Plane-wave PAW DFT in our DFT code. rev-vdW-DF2 made the structures and vibrations, from starts that learned potentials proposed, and r²SCAN+rVV10, optB88-vdW and RPBE are single points on those structures. optB88-vdW is close kin to rev-vdW-DF2, so their agreement shows little, and RPBE has no dispersion, so it binds large fragments too weakly. A star marks what is adsorbed. Each fragment is alone in its cell on a clean face, where a film that grows is crowded and rough. Energies are electronic, with no zero-point energy unless they say so. The slab is Mo18Si42, with its lowest 27 atoms held, in a cell of 1.07 nm² by 25 Å, with a dipole correction. Its k-mesh is 2×2 shifted for structures and 3×3 for energies, which are extrapolated from a Gaussian smearing of 0.2 eV. Each energy had a search for lower electronic states. rev-vdW-DF2's also tested for a magnet, and the other methods have spin only where it found one. Wavenumbers are with the slab held still, so by the reduced mass the stretch of a bond to one of its atoms is too low, by up to about half where that atom is much the lighter. Reactants and products are each at their lowest found, and apart, from runs that aren't among those timed here. Atoms count as bonded within 1.22 times the sum of their covalent radii plus 0.1 Å, and hollows of different stacking aren't told apart.", "search": "The learned potential PET-MAD began 32 scans, and refined the lowest, which it also tried at 24 other places. Another learned potential climbed from 32 copies of the lowest tops. DFT tried 2 of the lowest paths, and a lower one may exist. Moves between sites and conformers are taken to be faster than the step. One calculator jumped between all these structures, which is the likely cause of any warning on its trajectory's energy.", "known_errors": ["Against 15 barriers of small molecules on Ru, Rh, Ir and NiAl, derived from measurements (three are those of functionals that match molecular beams, one of them RPBE), the mean absolute error was 0.41 eV (46% of the mean size) in rev-vdW-DF2, 0.50 (55%) in r²SCAN+rVV10, 0.35 (39%) in optB88-vdW and 0.16 (18%) in RPBE. On average rev-vdW-DF2 put the 7 from the gas 0.56 eV (77%) too low, the 5 splittings on the surface 0.29 eV (31%) too low and the 3 recombinations 0.28 eV (22%) too high. In rev-vdW-DF2, 29 differences between them of over 0.2 eV (0.87 on average) were 58% off, and 86% had the right sign. So rev-vdW-DF2 missed our pass mark (0.2 eV and 25%, with differences under 50% off and 85% right in sign). RPBE met it. Trends between faces are barely tested. No measured case had a halogen, a precursor or a large ligand, or was on Mo or a silicide.", "In all 26 whole reactions that were checked against tabulated enthalpies (of metal halides, carbonyls and RuO₄), all four methods put the way from the gaseous precursor to the film too far uphill, by a mean 1.6 to 1.9 eV a molecule (47% to 57% of the mean size). Their spread doesn't show this error, and how it's shared among the steps is unknown.", "A random 162 steps were searched again on PET-MAD alone, about three times as hard and from another seed. In rev-vdW-DF2 its top was over 0.1 eV lower (about 14% of a typical barrier) in 24, and that much higher in 11. Only 10 of the lower ones were converged saddles that lead to the products, and those were at most 0.5 eV lower.", "As a test of the program alone, VASP made r²SCAN+rVV10 single points on the same structures for 1099 steps of smaller fragments without spin. Its barriers differed from our DFT code's by a mean 0.004 eV (0.6% of their mean size), and by at most 0.03."], "outcome": "The top is a saddle that was converged on DFT's forces, with a negative curvature along its mode. DFT relaxations from its two sides gave the structures before and after it. Those could stop at 0.05 eV/Å, so either may be a shelf and no true minimum.", "top_above_the_reactants_eV": {"r²SCAN+rVV10": 1.96, "optB88-vdW": 1.61, "RPBE": 1.36}, "reaction_energy_eV": {"rev-vdW-DF2": 1.39, "r²SCAN+rVV10": 1.69, "optB88-vdW": 1.11, "RPBE": 0.99, "range": "0.70 eV, 54% of their mean size (0.58 eV without RPBE)", "signs": "agree"}, "rates": {"about": "By transition-state theory, at kT/h over the highest in free energy of the top and the two sides, with no tunnelling, diffusion or count of equivalent paths. Where two fragments meet, a constant is per site, and is to be multiplied by both coverages. The adsorbate's atoms vibrate harmonically on a rigid slab, with imaginary modes and those under 50 cm⁻¹ raised to that, which understates the entropy of what is loosely bound.", "°C": [200, 300, 400], "forward": {"rev-vdW-DF2_zero_point_change_to_the_top_eV": -0.02, "rev-vdW-DF2_prefactor_over_the_top_at_300_°C_per_s": "5.7e+13", "log10_rate_constant_per_s": {"rev-vdW-DF2": [-5.7, -2.2, 0.2], "r²SCAN+rVV10": [-7.0, -3.3, -0.7], "optB88-vdW": [-3.3, -0.2, 1.9], "RPBE": [-0.6, 1.9, 3.7], "range": [6.4, 5.2, 4.4], "range_without_RPBE": [3.7, 3.1, 2.6]}}, "backward": {"rev-vdW-DF2_zero_point_change_to_the_top_eV": 0.0, "rev-vdW-DF2_prefactor_over_the_top_at_300_°C_per_s": "1.3e+12", "log10_rate_constant_per_s": {"rev-vdW-DF2": [7.4, 8.2, 8.8], "r²SCAN+rVV10": [9.3, 9.8, 10.2], "optB88-vdW": [6.9, 7.8, 8.4], "RPBE": [8.2, 8.9, 9.4], "range": [2.4, 2.0, 1.8], "range_without_RPBE": [2.4, 2.0, 1.8]}}}, "in_rev-vdW-DF2": {"apart": {"Mo(cyclo[CCHCHCHCHCH])*": "Mo to 1 Mo and 4 Si; C to 1 Si", "Mo*": "Mo to 2 Mo and 4 Si", "cyclo[CCHCHCHCHCH]*": "C to 1 Si"}, "along_the_path": {"before": {"eV_against_the_top_on_the_structures_mesh": -1.53, "parting_Mo1–C2_Å": 2.33, "bonded": "Mo to 1 Mo and 3 Si; C to 1 Si"}, "top": {"eV_against_the_top_on_the_structures_mesh": 0.0, "parting_Mo1–C2_Å": 3.75, "bonded": "Mo to 2 Mo and 4 Si; C to 1 Si"}, "after": {"eV_against_the_top_on_the_structures_mesh": -0.1, "parting_Mo1–C2_Å": 4.11, "bonded": "Mo to 2 Mo and 5 Si; C to 1 Si"}}, "at_the_top": {"bonds_to_the_slab_Å": {"Mo1–Si(s)": [2.35, 2.37, 2.45, 2.99], "Mo1–Mo(s)": [2.55, 3.42], "C2–Si(s)": [1.9]}, "own_bonds_Å": {"C2–C3": 1.41, "C3–C5": 1.39, "C5–C7": 1.4, "C7–C9": 1.4, "C2–C11": 1.41, "C9–C11": 1.4}, "bader_charge_e": -0.62, "bader_charges_e": {"Mo1": 0.06, "C2": -0.7, "C3": -0.02, "C5": -0.01, "C7": -0.02, "C9": -0.02, "C11": -0.04}, "work_function_eV": {"clean": 5.07, "with_it": 4.2}, "d_band_centre_of_the_bonded_atoms_when_clean_eV": -0.2, "largest_move_of_a_slab_atom_Å": 0.36, "wavenumbers_cm-1": "34 43 52 138 141 178 196 209 222 382 440 610 651 686 719 828 898 956 975 986 1015 1053 1070 1152 1176 1290 1327 1417 1459 1553 1566 3042 3062 3077 3085 3099", "structure_Å": "Mo1 0.00 0.00 0.69; C2 0.58 3.51 1.86; C3 1.71 3.79 2.64; H4 2.71 3.77 2.19; C5 1.58 4.10 3.99; H6 2.47 4.33 4.58; C7 0.32 4.13 4.59; H8 0.22 4.37 5.65; C9 -0.82 3.85 3.83; H10 -1.81 3.87 4.29; C11 -0.69 3.55 2.47; H12 -1.59 3.36 1.87; Mo(s) -1.33 -1.07 -2.28; Mo(s) 1.57 -0.67 -1.21; Si(s) -0.37 1.18 -1.31; Si(s) -2.37 -0.09 0.10; Si(s) 2.58 1.36 0.07; Si(s) -0.61 -2.22 0.11; Si(s) 0.65 3.15 0.00"}}, "doubts": ["Some of these results are doubtful; see the notes after them."], "notes_on_the_results": {"doubts": ["On a rigid slab the saddle has no imaginary mode, so its lowest one is left out of the rates."]}, "run_times": ["a search for a fragment's poses with the learned potential PET-MAD (72 atoms): 1,015 s on 16 vCPUs (Intel Xeon).", "a search for a step's saddles with the learned potential PET-MAD (72 atoms): 3,271 s on 16 vCPUs (Intel Xeon).", "rev-vdW-DF2 search for a saddle and its ends in our DFT code, with the learned potential PET-MAD choosing the steps, 2 runs (72 atoms): 157 to 714 s each on 16 vCPUs (AMD EPYC).", "rev-vdW-DF2 relaxation of a slab in our DFT code (60 atoms): 35 s on 16 vCPUs (Intel Xeon).", "rev-vdW-DF2 single point on a slab in our DFT code, with a search for lower electronic states, 3 runs (60 to 72 atoms): 21 to 284 s each on 16 vCPUs (AMD EPYC, Intel Xeon).", "r²SCAN+rVV10 single point on a slab in our DFT code, with a search for lower electronic states, 2 runs (60 to 72 atoms): 94 to 96 s each on 16 vCPUs (AMD EPYC, Intel Xeon).", "optB88-vdW single point on a slab in our DFT code, with a search for lower electronic states, 2 runs (60 to 72 atoms): 35 to 38 s each on 16 vCPUs (AMD EPYC, Intel Xeon).", "RPBE single point on a slab in our DFT code, with a search for lower electronic states, 2 runs (60 to 72 atoms): 31 to 33 s each on 16 vCPUs (Intel Xeon).", "searches for saddles and their ends with a learned potential, and not DFT (72 atoms): 38 s on one shared H100.", "rev-vdW-DF2 force constants of an adsorbate by finite differences in our DFT code, 2 runs (72 atoms): 382 to 2,206 s each on 16 vCPUs (AMD EPYC, Intel Xeon)."]}